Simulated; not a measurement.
{"formula": "Hf2CoPd", "space_group": "C2/m", "property": "relaxed structure and formation energy", "method": {"name": "r²SCAN", "program": "dft", "known_error": "On magnetic metals in our tests, it missed measured formation enthalpies by 0.08 eV per atom and volumes by 2% on average. Its competing phases and elements may have used any of our builds. Put on one zero, their energies agreed within 0.13 meV per atom in nine of ten, but about one magnetic run in fifty ended in another state."}, "notes": ["A learned potential took the relaxation's first steps, and DFT finished it. No distortion of lower symmetry was looked for, except any that an order of spins or orbitals brings, so the crystal may be unstable against one.", "The values with spin–orbit coupling rest on a further run, with no atom moved and the spins started along c. All the others leave it out.", "The hull is built from a list of measured and predicted phases of these elements, in the same method. Most of those were relaxed by a learned potential and then loosely by DFT, which in a few left the potential's cell as it was.", "In our tests the cohesive energies of 22 transition metals missed by 0.4 eV per atom on average, and a compound carries its elements' errors in proportion.", "The states at the Fermi level are averaged over about 0.1 eV.", "A label such as Hf1 counts that element's sites, in the structure's order.", "r²SCAN puts the magnetic metals Cr, Fe and Co too low in energy beside many of their compounds, so one that has been made can seem unstable, most of all where that element is among its competing phases. In our tests, the formation energies of CoSb, Co₂P, Zr₂Co, HfCo₂, FeGe, FeSi and Cr₃Si lay about 0.1 to 0.2 eV per atom above measured ones, but those of Pt's alloys with Cr or Fe (CrPt₃, FePt, FePt₃ and Fe₃Pt) lay about as far below.", "r²SCAN can give a metal moments that are too large, or that the real one lacks, and can choose the wrong order."], "structure": {"cell": {"a": 13.02, "b": 3.167, "c": 8.647, "beta": 130.12}, "sites": [["Hf", "4i", 0.1332, 0, 0.2408], ["Hf", "4i", 0.1485, 0, 0.7891], ["Co", "4i", 0.4124, 0, 0.0367], ["Pd", "4i", 0.4097, 0, 0.5387]], "relaxed_in": "r²SCAN", "before_relaxation": {"source": "a calculated one from the Open Quantum Materials Database", "space_group": "C2/m", "cell": {"a": 12.97, "b": 3.216, "c": 8.563, "beta": 129.65}, "sites": [["Hf", "4i", 0.1334, 0, 0.2378], ["Hf", "4i", 0.1475, 0, 0.7902], ["Co", "4i", 0.4116, 0, 0.0361], ["Pd", "4i", 0.4087, 0, 0.5382]]}}, "values": {"formation_energy_eV_per_atom": -0.53, "energy_above_hull_meV_per_atom": 18, "cohesive_energy_eV_per_atom": 5.92, "band_gap_eV": 0.0, "states_at_fermi_level_per_eV_per_atom": 0.44, "unenhanced_sommerfeld_coefficient_mJ_per_K2_per_mol_of_atoms": 1.03, "density_g_per_cm3": 12.72, "volume_Å3_per_atom": 17.04, "magnetic_order": "antiferromagnetic", "kind_of_order_is_decided_in_this_method": true, "net_moment_μB_per_formula_unit": 0.0, "formation_energy_with_spin_orbit_eV_per_atom": -0.536, "band_gap_with_spin_orbit_eV": 0.0, "states_at_fermi_level_with_spin_orbit_per_eV_per_atom": 0.43, "dimensions_of_bonding": 3, "is_polar": false, "nearest_neighbours_Å": {"Hf–Co": 2.6, "Hf–Pd": 2.76}, "neighbours": {"Hf1": "4 Co (2 at 2.60 and 2 at 2.71 Å), 3 Pd (1 at 2.76 and 2 at 2.80 Å) and 6 Hf at 3.17 to 3.51 Å", "Hf2": "3 Co (1 at 2.63 and 2 at 2.64 Å), 4 Pd (2 at 2.86 and 2 at 2.89 Å) and 7 Hf at 3.17 to 3.51 Å", "Co": "7 Hf at 2.60 to 2.71 Å, 1 Co at 2.73 Å and 1 Pd at 2.81 Å", "Pd": "7 Hf at 2.76 to 2.89 Å, 1 Co at 2.81 Å and 3 Pd (1 at 2.83 and 2 at 3.17 Å)"}, "lowest_mixture_of_other_formulas": [{"formula": "HfCo", "space_group": "Pm-3m", "share_of_atoms": 0.5, "formation_energy_eV_per_atom": -0.412, "structure_is_from": "the Materials Project"}, {"formula": "HfPd", "space_group": "Cmcm", "share_of_atoms": 0.5, "formation_energy_eV_per_atom": -0.684, "structure_is_from": "the Materials Project"}], "energy_above_that_mixture_meV_per_atom": 18}, "notes_on_the_results": {"notes": ["The formation energy is relative to hcp Hf, ferromagnetic fcc Co (lower in r²SCAN than its usual form) and fcc Pd (ferromagnetic in r²SCAN, unlike the real metal; the moments lower that metal by about 10 meV per Pd atom).", "Learned potentials relaxed some other structures of this formula and put them higher, and DFT didn't calculate them. The nearest is in space group Fm-3m, and is estimated to lie about 75 meV per atom higher.", "The relaxed crystal is itself among the listed phases, one from OQMD."]}, "run_times": {"relaxation_and_ground_state": ["The learned potential PET-OMat, first guess at the structure, which DFT may not use (8 atoms): 8 s on 4 vCPUs (AMD EPYC).", "r²SCAN single point, 2 runs (8 atoms): 18 s (324 k-points, light settings) and 21 s (81 k-points, spin-polarised) on 4 vCPUs (AMD EPYC).", "r²SCAN single point, 12 runs (spin-polarised): from 10 s (8 atoms, 324 k-points, light settings) to 40 s (8 atoms, 648 k-points) on 16 vCPUs (AMD EPYC), summing to 5.1 min.", "r²SCAN relaxation, 3 runs (8 atoms, spin-polarised): from 36 s (288 k-points, 7 steps) to 51 s (288 k-points, 5 steps) on 16 vCPUs (AMD EPYC), summing to 2.1 min.", "r²SCAN single point, 4 runs (16 atoms, spin-polarised, light settings): from 3.9 min (192 k-points) to 5.9 min (200 k-points) on 16 vCPUs (AMD EPYC), summing to 19 min.", "r²SCAN single point with band energies (8 atoms, 648 k-points, bands at 414 k-points, spin-polarised): 67 s on 16 vCPUs (AMD EPYC).", "r²SCAN single point with density of states (8 atoms, 135 k-points, 1,080-point k-mesh for the density of states, spin-polarised): 29 s on 16 vCPUs (AMD EPYC).", "r²SCAN+SOC single point with density of states (8 atoms, 135 k-points, 1,080-point k-mesh for the density of states): 2.1 min on 16 vCPUs (AMD EPYC).", "Together these used 8.1 vCPU-hours."]}}